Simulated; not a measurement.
{"formula": "MgRuSi", "space_group": "I4mm", "property": "Mössbauer parameters", "of": {"nucleus": "99Ru"}, "method": {"name": "r²SCAN", "program": "dft", "known_error": "In our tests its isomer shifts missed 11 measured ones by 0.06 mm/s on average, of a range of 1.9."}, "notes": ["The parameters are for atoms at rest. Velocities are for the γ ray of 89.4 keV. The coupling is eQVzz, for the excited level's tabulated quadrupole moment Q of +231 mb (Stone, IAEA, INDC(NDS)-0833, 2021).", "The isomer shift is against Ru metal, from the density at the nucleus by a straight line that is fitted to the measured shifts of 11 sites. Four of those are complex ions, which we calculated in salts of our own choice. We haven't compared this nucleus's calculated couplings with measured ones."], "caution": "The crystal's structure or ground state is in some doubt; see the notes after the results.", "values": {"sites": {"Ru": {"isomer_shift_mm_per_s": -0.39, "quadrupole_coupling_mm_per_s": -0.15, "Vzz_1e21_V_per_m2": -1.88, "asymmetry": 0, "Vzz_axis": "along c"}}}, "structure": {"cell": {"a": 3.081, "c": 9.199}, "sites": [["Mg", "2a", 0, 0, 0], ["Ru", "2a", 0, 0, 0.3091], ["Si", "2a", 0, 0, 0.6937]], "relaxed_in": "r²SCAN", "starting_structure": "a calculated one from the Open Quantum Materials Database"}, "ground_state": {"method": "r²SCAN", "program": "dft", "energy_above_hull_meV_per_atom": 43, "magnetic_order": "none"}, "notes_on_the_results": {"notes": ["By Löwdin's projections, Ru's d orbitals hold 7.76 electrons, and dxy + dx²−y² − (dxz + dyz)/2 − dz² is −0.31, with z along the axis of Vzz. These counts move charge from anions to cations, so they compare only between sites with like neighbours, and to about 0.03 electron. A positive imbalance makes Vzz more positive, but uneven p orbitals, which aren't counted, often outweigh it.", "The remaining notes are on the crystal's structure and ground state.", "The crystal lies 43 meV per atom above another structure of this formula, one from OQMD in space group Pnma."]}, "run_times": {"this_property": ["r²SCAN single point with electric field gradients (3 atoms, 23,328 k-points): 15 s on 16 vCPUs (AMD EPYC).", "r²SCAN single point with electric field gradients (3 atoms, 9,600 k-points): 30 s on 4 vCPUs (Intel Xeon).", "r²SCAN single point (3 atoms, 4,500 k-points): 19 s on 4 vCPUs (Intel Xeon).", "Together these used 7.3 vCPU-minutes."]}}